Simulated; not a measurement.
{"series": "The residual resistivity of Al (fcc) with defects, about 12 for each 100 of all the crystal's sites", "what_changes": "the defect", "about": "These values are gathered from the members' own records, and the series may have further members that aren't given here. A pair of members is compared in the methods that have both. The methods disagree on it if two put it in opposite orders, each by more than any stated margin, and it's otherwise too close to tell if one is within that margin. Signs are counted likewise. A percentage is null where the mean size is within the margin. Agreement between methods doesn't show that they're right.", "quantities": [{"quantity": "the residual resistivity, in µΩ·cm", "methods_and_checks": [{"for": ["Ag on sites of Al", "As on sites of Al", "Co on sites of Al", "Cu on sites of Al", "F on sites of Al", "Ge on sites of Al", "Hf on sites of Al", "Ir on sites of Al", "Mg on sites of Al", "Mo on sites of Al", "Nb on sites of Al", "Ni on sites of Al", "P on sites of Al", "Pd on sites of Al", "Pt on sites of Al", "Re on sites of Al", "Rh on sites of Al", "Ru on sites of Al", "S on sites of Al", "Sb on sites of Al", "Si on sites of Al", "Sn on sites of Al", "Ta on sites of Al", "Ti on sites of Al", "W on sites of Al", "Zn on sites of Al", "Zr on sites of Al"], "about": "The Kubo–Greenwood formula on plane-wave DFT in VASP, with our own extrapolation from an added scattering rate η to none, in three random supercells of about 200 sites, with their atoms at rest after relaxations by a learned potential and then PBEsol. The cells' scatter leaves a value unsure by several per cent or more, in all the methods alike, so close members' order is unsure. We didn't calculate whether a crystal would hold so much disorder. We compared about 680 of our results with about 3 defects for each 100 sites, in PBEsol, with the dilute limit by another method and program, which they needn't match exactly. In hosts with ample carriers, about 530 defects with no spin gave a median of 0.99 times that limit, with four fifths between 0.78 and 1.22 times, and all between 0.3 and 2.5. Another 70 weak scatterers, whose limit is under 5 µΩ·cm, gave 0.8 to 2.3 times, and 34 that were run with spin 0.2 to 1.9. In semimetals and other hosts with few carriers, 46 gave 0.1 to 3.3 times. That leaves out the cases that we call unresolved and ten whose guests lay in another place, and no larger amount was compared. The functionals share these errors, so their spread is no bound on them. This method narrowly passed its lab check on crystals. r²SCAN (or PBEsol, for three with moments) was off by a factor of 1.32 on average, where our limit for passing is 1.35, against the measured residual resistivities of 21 crystals with 2 to 26% of vacancies or solutes. It gave 0.6 to 1.3 times the measured value, but 3.5 times for one nitride whose perfect crystal is unstable. It put in the right order all ten pairs that differ only in amount, and whose measured values differ by over 20%. None had interstitials or exchanged atoms, and none was of NiAl, TiN, Ru, Mo, Rh or Ir."}, {"for": ["B between the sites", "H between the sites", "N between the sites", "O between the sites"], "about": "The Kubo–Greenwood formula on plane-wave DFT in VASP, with our own extrapolation from an added scattering rate η to none, in three random supercells of about 200 sites, with their atoms at rest after relaxations by a learned potential and then PBEsol. That potential alone chose the place between the sites. The cells' scatter leaves a value unsure by several per cent or more, in all the methods alike, so close members' order is unsure. We didn't calculate whether a crystal would hold so much disorder. We compared about 680 of our results with about 3 defects for each 100 sites, in PBEsol, with the dilute limit by another method and program, which they needn't match exactly. In hosts with ample carriers, about 530 defects with no spin gave a median of 0.99 times that limit, with four fifths between 0.78 and 1.22 times, and all between 0.3 and 2.5. Another 70 weak scatterers, whose limit is under 5 µΩ·cm, gave 0.8 to 2.3 times, and 34 that were run with spin 0.2 to 1.9. In semimetals and other hosts with few carriers, 46 gave 0.1 to 3.3 times. That leaves out the cases that we call unresolved and ten whose guests lay in another place, and no larger amount was compared. The functionals share these errors, so their spread is no bound on them. This method narrowly passed its lab check on crystals. r²SCAN (or PBEsol, for three with moments) was off by a factor of 1.32 on average, where our limit for passing is 1.35, against the measured residual resistivities of 21 crystals with 2 to 26% of vacancies or solutes. It gave 0.6 to 1.3 times the measured value, but 3.5 times for one nitride whose perfect crystal is unstable. It put in the right order all ten pairs that differ only in amount, and whose measured values differ by over 20%. None had interstitials or exchanged atoms, and none was of NiAl, TiN, Ru, Mo, Rh or Ir."}], "members": [{"member": "Ag on sites of Al", "r²SCAN": 10.9, "PBEsol": 9.9, "LDA": 9.6}, {"member": "As on sites of Al", "r²SCAN": 20.5, "PBEsol": 18.3, "LDA": 18.1}, {"member": "B between the sites", "r²SCAN": 29.5, "PBEsol": 26.9, "LDA": 26.6}, {"member": "Co on sites of Al", "note": "Its moments began parallel, and its electrons' spins never flip. Unaligned moments or spin–orbit coupling could raise the value. r²SCAN tends to overestimate metals' moments.", "PBEsol": 42.0, "r²SCAN": 44.5, "LDA": 40.9}, {"member": "Cu on sites of Al", "r²SCAN": 7.3, "PBEsol": 6.6, "LDA": 6.3}, {"member": "F on sites of Al", "note": "In the relaxation up to 14% of a cell's atoms on sites moved by over 0.6 Å, so the lattice has partly rebuilt itself, and the name says only how it began.", "r²SCAN": 44.0, "PBEsol": 39.7, "LDA": 39.1}, {"member": "Ge on sites of Al", "r²SCAN": 7.3, "PBEsol": 6.4, "LDA": 6.3}, {"member": "H between the sites", "r²SCAN": 9.0, "PBEsol": 7.5, "LDA": 7.1}, {"member": "Hf on sites of Al", "r²SCAN": 62.1, "PBEsol": 60.4, "LDA": 60.5}, {"member": "Ir on sites of Al", "r²SCAN": 58.4, "PBEsol": 55.8, "LDA": 55.0}, {"member": "Mg on sites of Al", "r²SCAN": 4.2, "PBEsol": 4.4, "LDA": 4.4}, {"member": "Mo on sites of Al", "r²SCAN": 99.9, "PBEsol": 97.3, "LDA": 96.9}, {"member": "N between the sites", "r²SCAN": 43.2, "PBEsol": 40.1, "LDA": 39.6}, {"member": "Nb on sites of Al", "r²SCAN": 82.3, "PBEsol": 80.1, "LDA": 79.7}, {"member": "Ni on sites of Al", "r²SCAN": 21.8, "PBEsol": 20.0, "LDA": 19.4}, {"member": "O between the sites", "r²SCAN": 36.1, "PBEsol": 33.4, "LDA": 32.9}, {"member": "P on sites of Al", "r²SCAN": 29.3, "PBEsol": 26.1, "LDA": 25.8}, {"member": "Pd on sites of Al", "r²SCAN": 27.2, "PBEsol": 24.9, "LDA": 24.3}, {"member": "Pt on sites of Al", "r²SCAN": 37.5, "PBEsol": 34.5, "LDA": 33.7}, {"member": "Re on sites of Al", "r²SCAN": 93.9, "PBEsol": 92.6, "LDA": 92.2}, {"member": "Rh on sites of Al", "r²SCAN": 48.0, "PBEsol": 45.3, "LDA": 44.6}, {"member": "Ru on sites of Al", "r²SCAN": 71.4, "PBEsol": 69.5, "LDA": 69.0}, {"member": "S on sites of Al", "note": "In the relaxation up to 24% of a cell's atoms on sites moved by over 0.6 Å, so the lattice has partly rebuilt itself, and the name says only how it began. A cell changed its shape by 4%, which a film's surroundings might not allow.", "r²SCAN": 54.1, "PBEsol": 49.3, "LDA": 48.9}, {"member": "Sb on sites of Al", "note": "A cell changed its shape by 4%, which a film's surroundings might not allow.", "r²SCAN": 11.3, "PBEsol": 10.2, "LDA": 10.2}, {"member": "Si on sites of Al", "r²SCAN": 5.6, "PBEsol": 4.9, "LDA": 4.7}, {"member": "Sn on sites of Al", "r²SCAN": 3.9, "PBEsol": 3.5, "LDA": 3.5}, {"member": "Ta on sites of Al", "r²SCAN": 75.0, "PBEsol": 72.7, "LDA": 72.5}, {"member": "Ti on sites of Al", "r²SCAN": 67.8, "PBEsol": 67.4, "LDA": 67.6}, {"member": "W on sites of Al", "r²SCAN": 89.6, "PBEsol": 87.2, "LDA": 86.8}, {"member": "Zn on sites of Al", "r²SCAN": 2.0, "PBEsol": 1.9, "LDA": 1.9}, {"member": "Zr on sites of Al", "r²SCAN": 68.9, "PBEsol": 67.1, "LDA": 66.9}], "agreement": {"margin": 2.0, "all methods": {"on_each_member's_sign": {"agree": 30, "disagree": 0, "too_close_to_tell": 1}, "on_each_pair's_order": {"agree": 442, "disagree": 0, "too_close_to_tell": 23}}, "PBEsol against r²SCAN": {"on_each_member's_sign": {"agree": 30, "disagree": 0, "too_close_to_tell": 1}, "on_each_pair's_order": {"agree": 444, "disagree": 0, "too_close_to_tell": 21}, "mean_difference": -1.95, "mean_absolute_difference_as_percent_of_the_mean_size": 4.8, "mean_absolute_difference_in_changes_between_members_as_percent_of_their_mean_size": 3.8}, "LDA against r²SCAN": {"on_each_member's_sign": {"agree": 30, "disagree": 0, "too_close_to_tell": 1}, "on_each_pair's_order": {"agree": 443, "disagree": 0, "too_close_to_tell": 22}, "mean_difference": -2.31, "mean_absolute_difference_as_percent_of_the_mean_size": 5.7, "mean_absolute_difference_in_changes_between_members_as_percent_of_their_mean_size": 4.5}}}]}